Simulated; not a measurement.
{"series": "Ions by the loss of Me from GeMe₃₋ₙ(OMe)ₙ, in the gas", "what_changes": "the number of Me ligands that OMe replaces, n", "about": "These values are gathered from the members' own records, and the series may have further members that aren't given here. A pair of members is compared in the methods that have both. The methods disagree on it if two put it in opposite orders, each by more than any stated margin, and it's otherwise too close to tell if one is within that margin. Signs are counted likewise. A percentage is null where the mean size is within the margin. Agreement between methods doesn't show that they're right.", "quantities": [{"quantity": "the threshold at 0 K of dissociative attachment, with the electron on what is lost, in eV", "methods_and_checks": ["A threshold is the least energy that an electron has to bring for the parts at rest, with no barrier or resonance calculated, and a negative one means that the step gives out energy. Single points in PySCF, in a triple-zeta basis with diffuse functions (quadruple zeta for CCSD(T)), on ωB97X-D3(BJ) structures, with a shared spin–orbit shift and, unless the value is vertical, zero-point energy. A member may never have been made. Each ion has the lowest form that any start reached. Other isomers weren't searched for, and may lie lower. Thresholds of attachment aren't checked against measurements."], "members": [{"member": "e⁻ + GeMe3 → GeMe2 + CH3⁻", "note": "GeMe2 keeps 1 imaginary mode, of up to 65i cm⁻¹, which pushing the atoms that way didn't remove.", "ωB97M-V": 1.95, "PBE0-D3(BJ)": 2.2, "r²SCAN-D4": 2.19, "B2GP-PLYP-D3(BJ)": 2.1, "CCSD(T)": 2.0}, {"member": "e⁻ + GeMe2(OMe) → GeMe(OMe) + CH3⁻", "ωB97M-V": 1.43, "PBE0-D3(BJ)": 1.67, "r²SCAN-D4": 1.64, "B2GP-PLYP-D3(BJ)": 1.55, "CCSD(T)": 1.47}, {"member": "e⁻ + GeMe(OMe)2 → Ge(OMe)2 + CH3⁻", "ωB97M-V": 0.87, "PBE0-D3(BJ)": 1.12, "r²SCAN-D4": 1.09, "B2GP-PLYP-D3(BJ)": 0.97, "CCSD(T)": 0.9}], "agreement": {"margin": 0.05, "all methods": {"on_each_member's_sign": {"agree": 3, "disagree": 0}, "on_each_pair's_order": {"agree": 3, "disagree": 0}}, "PBE0-D3(BJ) against ωB97M-V": {"on_each_member's_sign": {"agree": 3, "disagree": 0}, "on_each_pair's_order": {"agree": 3, "disagree": 0}, "mean_difference": 0.247, "mean_absolute_difference_as_percent_of_the_mean_size": 17.4, "mean_absolute_difference_in_changes_between_members_as_percent_of_their_mean_size": 0.9}, "r²SCAN-D4 against ωB97M-V": {"on_each_member's_sign": {"agree": 3, "disagree": 0}, "on_each_pair's_order": {"agree": 3, "disagree": 0}, "mean_difference": 0.223, "mean_absolute_difference_as_percent_of_the_mean_size": 15.8, "mean_absolute_difference_in_changes_between_members_as_percent_of_their_mean_size": 2.8}, "B2GP-PLYP-D3(BJ) against ωB97M-V": {"on_each_member's_sign": {"agree": 3, "disagree": 0}, "on_each_pair's_order": {"agree": 3, "disagree": 0}, "mean_difference": 0.123, "mean_absolute_difference_as_percent_of_the_mean_size": 8.7, "mean_absolute_difference_in_changes_between_members_as_percent_of_their_mean_size": 4.6}, "CCSD(T) against ωB97M-V": {"on_each_member's_sign": {"agree": 3, "disagree": 0}, "on_each_pair's_order": {"agree": 3, "disagree": 0}, "mean_difference": 0.04, "mean_absolute_difference_as_percent_of_the_mean_size": 2.8, "mean_absolute_difference_in_changes_between_members_as_percent_of_their_mean_size": 1.9}}}, {"quantity": "the threshold at 0 K of dissociative ionisation, in eV", "methods_and_checks": ["A threshold is the least energy that an electron has to bring for the parts at rest, with no barrier or resonance calculated, and a negative one means that the step gives out energy. Single points in PySCF, in a triple-zeta basis with diffuse functions (quadruple zeta for CCSD(T)), on ωB97X-D3(BJ) structures, with a shared spin–orbit shift and, unless the value is vertical, zero-point energy. A member may never have been made. Each ion has the lowest form that any start reached. Other isomers weren't searched for, and may lie lower. The check that follows covers only the members that are marked as within it. On 16 measured thresholds of dissociative ionisation (of halomethanes, three hydrides and three carbonyls), ωB97M-V is off by a mean of 0.25 eV (2.1%), which passes the limit of 3% that was set beforehand, as do its trends."], "members": [{"member": "e⁻ + GeMe3 → GeMe2⁺ + CH3 + 2 e⁻", "ωB97M-V": 9.85, "PBE0-D3(BJ)": 9.86, "r²SCAN-D4": 9.78, "B2GP-PLYP-D3(BJ)": 9.85, "CCSD(T)": 10.01}, {"member": "e⁻ + GeMe2(OMe) → GeMe(OMe)⁺ + CH3 + 2 e⁻", "ωB97M-V": 9.73, "PBE0-D3(BJ)": 9.72, "r²SCAN-D4": 9.58, "B2GP-PLYP-D3(BJ)": 9.67, "CCSD(T)": 9.83}, {"member": "e⁻ + GeMe(OMe)2 → Ge(OMe)2⁺ (rearranged) + CH3 + 2 e⁻", "note": "Ge(OMe)2⁺ has 1 stretched or broken C–H bond (2.29 Å) and 1 new O–H contact at a bonding distance (0.98 Å). So this value isn't comparable with an intact ion's.", "ωB97M-V": 9.8, "PBE0-D3(BJ)": 9.85, "r²SCAN-D4": 9.78, "B2GP-PLYP-D3(BJ)": 9.83, "CCSD(T)": 9.97}], "agreement": {"margin": 0.05, "all methods": {"on_each_member's_sign": {"agree": 3, "disagree": 0}, "on_each_pair's_order": {"agree": 2, "disagree": 0, "too_close_to_tell": 1}}, "PBE0-D3(BJ) against ωB97M-V": {"on_each_member's_sign": {"agree": 3, "disagree": 0}, "on_each_pair's_order": {"agree": 2, "disagree": 0, "too_close_to_tell": 1}, "mean_difference": 0.0167, "mean_absolute_difference_as_percent_of_the_mean_size": 0.2, "mean_absolute_difference_in_changes_between_members_as_percent_of_their_mean_size": 50.0}, "r²SCAN-D4 against ωB97M-V": {"on_each_member's_sign": {"agree": 3, "disagree": 0}, "on_each_pair's_order": {"agree": 2, "disagree": 0, "too_close_to_tell": 1}, "mean_difference": -0.08, "mean_absolute_difference_as_percent_of_the_mean_size": 0.8, "mean_absolute_difference_in_changes_between_members_as_percent_of_their_mean_size": 108.3}, "B2GP-PLYP-D3(BJ) against ωB97M-V": {"on_each_member's_sign": {"agree": 3, "disagree": 0}, "on_each_pair's_order": {"agree": 2, "disagree": 0, "too_close_to_tell": 1}, "mean_difference": -0.01, "mean_absolute_difference_as_percent_of_the_mean_size": 0.3, "mean_absolute_difference_in_changes_between_members_as_percent_of_their_mean_size": 75.0}, "CCSD(T) against ωB97M-V": {"on_each_member's_sign": {"agree": 3, "disagree": 0}, "on_each_pair's_order": {"agree": 2, "disagree": 0, "too_close_to_tell": 1}, "mean_difference": 0.143, "mean_absolute_difference_as_percent_of_the_mean_size": 1.5, "mean_absolute_difference_in_changes_between_members_as_percent_of_their_mean_size": 58.3}}}, {"quantity": "the threshold at 0 K of dissociative attachment, with the electron on what remains, in eV", "methods_and_checks": ["A threshold is the least energy that an electron has to bring for the parts at rest, with no barrier or resonance calculated, and a negative one means that the step gives out energy. Single points in PySCF, in a triple-zeta basis with diffuse functions (quadruple zeta for CCSD(T)), on ωB97X-D3(BJ) structures, with a shared spin–orbit shift and, unless the value is vertical, zero-point energy. A member may never have been made. Each ion has the lowest form that any start reached. Other isomers weren't searched for, and may lie lower. Thresholds of attachment aren't checked against measurements."], "members": [{"member": "e⁻ + GeMe3 → GeMe2⁻ + CH3", "ωB97M-V": 1.54, "PBE0-D3(BJ)": 1.55, "r²SCAN-D4": 1.37, "B2GP-PLYP-D3(BJ)": 1.55, "CCSD(T)": 1.52}, {"member": "e⁻ + GeMe2(OMe) → GeMe(OMe)⁻ + CH3", "ωB97M-V": 1.16, "PBE0-D3(BJ)": 1.16, "r²SCAN-D4": 1.0, "B2GP-PLYP-D3(BJ)": 1.17, "CCSD(T)": 1.15}, {"member": "e⁻ + GeMe(OMe)2 → Ge(OMe)2⁻ + CH3", "ωB97M-V": 0.72, "PBE0-D3(BJ)": 0.74, "r²SCAN-D4": 0.61, "B2GP-PLYP-D3(BJ)": 0.75, "CCSD(T)": 0.75}], "agreement": {"margin": 0.05, "all methods": {"on_each_member's_sign": {"agree": 3, "disagree": 0}, "on_each_pair's_order": {"agree": 3, "disagree": 0}}, "PBE0-D3(BJ) against ωB97M-V": {"on_each_member's_sign": {"agree": 3, "disagree": 0}, "on_each_pair's_order": {"agree": 3, "disagree": 0}, "mean_difference": 0.01, "mean_absolute_difference_as_percent_of_the_mean_size": 0.9, "mean_absolute_difference_in_changes_between_members_as_percent_of_their_mean_size": 2.4}, "r²SCAN-D4 against ωB97M-V": {"on_each_member's_sign": {"agree": 3, "disagree": 0}, "on_each_pair's_order": {"agree": 3, "disagree": 0}, "mean_difference": -0.147, "mean_absolute_difference_as_percent_of_the_mean_size": 12.9, "mean_absolute_difference_in_changes_between_members_as_percent_of_their_mean_size": 7.3}, "B2GP-PLYP-D3(BJ) against ωB97M-V": {"on_each_member's_sign": {"agree": 3, "disagree": 0}, "on_each_pair's_order": {"agree": 3, "disagree": 0}, "mean_difference": 0.0167, "mean_absolute_difference_as_percent_of_the_mean_size": 1.5, "mean_absolute_difference_in_changes_between_members_as_percent_of_their_mean_size": 2.4}, "CCSD(T) against ωB97M-V": {"on_each_member's_sign": {"agree": 3, "disagree": 0}, "on_each_pair's_order": {"agree": 3, "disagree": 0}, "mean_difference": 0.0, "mean_absolute_difference_as_percent_of_the_mean_size": 1.8, "mean_absolute_difference_in_changes_between_members_as_percent_of_their_mean_size": 6.1}}}]}